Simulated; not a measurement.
{"formula": "BiSnBS4", "space_group": "P2_1", "property": "refractive index and optical absorption", "method": {"name": "r²SCAN with spin–orbit coupling, by independent particles, with the shift that would give HSE06's gap without the coupling, and without excitons, local fields or phonons", "program": "dft", "known_error": "In our tests it missed 15 measured gaps of compounds of Tl, Pb or Bi by 0.4 eV on average, mostly too low, and eight refractive indices were 4% too high."}, "notes": ["Each transition is smeared by 0.1 eV, which limits how well an onset is placed.", "Local fields would lower the index and the absorption most for light polarised perpendicular to its chains.", "The remaining notes are on the crystal's structure and ground state.", "Without spin–orbit coupling, the gap in r²SCAN+rVV10 of a compound of Pb, Bi or Po can be far wider than the real one, as it is in PbTe and Bi₂Te₃.", "With spin–orbit coupling a gap in r²SCAN+rVV10 is usually too narrow, so it needn't be nearer the real one than the gap without."], "caution": "Some of these results are doubtful; see the notes after them.", "structure": {"cell": {"a": 5.979, "b": 6.267, "c": 9.124, "beta": 107.63}, "sites": [["Bi", "2a", 0.1919, 0, 0.355], ["Sn", "2a", 0.2301, 0.0724, 0.9426], ["B", "2a", 0.3468, 0.4963, 0.3032], ["S", "2a", 0.0651, 0.4929, 0.3398], ["S", "2a", 0.0967, 0.4801, 0.9218], ["S", "2a", 0.4931, 0.251, 0.2826], ["S", "2a", 0.5035, 0.7403, 0.2988]], "relaxed_in": "r²SCAN+rVV10", "starting_structure": "a guess, made by putting other elements into another crystal's structure, and relaxing or resizing it with learned potentials"}, "values": {"refractive_index_at_long_wavelengths": 2.87, "electronic_permittivity": 8.26, "refractive_index_at_589_nm": 3.35, "refractive_index_at_589_nm_by_polarisation": {"nearly perpendicular to the ab plane": 3.12, "at 5° from a": 3.27, "along b": 3.64}, "birefringence_at_long_wavelengths": 0.319, "birefringence_at_589_nm": 0.515, "abbe_number": null, "onset_of_direct_absorption_at_1_per_μm_eV": 2.04, "onset_above_band_gap_eV": 0.18, "onset_of_direct_absorption_at_10_per_μm_eV": 2.52, "direct_absorption_at_589_nm_per_μm": 1.5, "efficiency_of_an_ideal_solar_cell_0.5_μm_thick_by_direct_absorption_percent": 20.4}, "ground_state": {"method": "r²SCAN+rVV10", "program": "dft", "energy_above_hull_meV_per_atom": 0, "magnetic_order": "none"}, "notes_on_the_results": {"notes": ["Every transition is moved up by 0.38 eV, which without the coupling would make the least direct gap 2.22 eV, as in HSE06. The coupling narrows r²SCAN's least direct gap by 0.33 eV, to 1.52 eV, which the shift makes 1.90 eV. It narrows r²SCAN's band gap by 0.19 eV, and the same change turns the 2.05 eV in HSE06 into 1.86 eV.", "The absorption at 589 nm is rough: near that height above the edge, a sum on this k-mesh without the coupling is up to 100% off the converged absorption. The absorption that is given below without the coupling is the converged one.", "Some polarisation reaches 1 per μm at 1.96 eV, and at 2.13 eV all of them do, a spread of 0.17 eV. The first polarisation lies at 29° from c and the last along b, 90° apart.", "Up to 9 eV, the mean ε₂, smoothed, has a peak of 11 at 4.9 eV.", "Light of 589 nm lies above the direct gap, so the index there is the real part of a complex one, which we haven't tested and which can change fast with the wavelength. The mean index rises by 0.4742 from 656 to 486 nm, for an Abbe number of 5.0, which doesn't count, since the crystal absorbs at or near those wavelengths.", "Sunlight (AM1.5G) offers 17.9 mA/cm² above the band gap of 1.86 eV, of which a film 500 nm thick on a mirror, with no reflection at its front, absorbs 14.2. With only the radiative loss of a perfect absorber with that gap, a film's efficiency would be 20.4%.", "Without the coupling, by the same functional and shift, absorption would reach 1 per μm at 2.52 eV, which is 0.47 eV above its band gap of 2.05 eV; the spread between polarisations would be 0.16 eV; the index at 589 nm would be 3.15; a film's efficiency would be 10.7%."]}, "run_times": {"this_property": ["r²SCAN single point, 2 runs (14 atoms): 10 s (30 k-points) and 26 s (120 k-points) on 4 vCPUs (AMD EPYC).", "r²SCAN single point with band energies (14 atoms, 30 k-points, bands at 100 k-points): 16 s on 16 vCPUs (AMD EPYC).", "r²SCAN single point with band energies, 2 runs (14 atoms, 30 k-points): 22 s (bands at 35 k-points) and 26 s (bands at 40 k-points) on 4 vCPUs (AMD EPYC).", "HSE06 single point with band energies (14 atoms, 30 k-points, bands at 10 k-points): 37 s on 16 vCPUs (AMD EPYC).", "r²SCAN+SOC single point with band energies (14 atoms, 30 k-points, with a search for the band edges over many further k-points): 19 s on 16 vCPUs (AMD EPYC).", "r²SCAN+SOC single point with independent-particle optics (14 atoms, 36 k-points, 972-point k-mesh for the optics, 122 empty bands): 50 min on 16 vCPUs (AMD EPYC).", "r²SCAN single point with independent-particle optics (14 atoms, 36 k-points, 972-point k-mesh for the optics, 61 empty bands): 3.5 min on 16 vCPUs (AMD EPYC).", "r²SCAN single point with independent-particle optics (14 atoms, 60 k-points, 61 empty bands): 6.3 min on 4 vCPUs (AMD EPYC).", "Together these used 15 vCPU-hours."]}}